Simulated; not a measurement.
{"formula": "MgCdSe2", "space_group": "P-4m2", "property": "Seebeck coefficient against doping and temperature", "of": {"carriers": "holes"}, "method": {"name": "Boltzmann equation at a constant relaxation time, on r²SCAN's bands with spin–orbit coupling and without rVV10", "program": "The DFT code and BoltzTraP2 26.3.1"}, "notes": ["BoltzTraP2 interpolated the bands from 150 k-points that symmetry leaves distinct, and misses further points near the edges by about 1 meV.", "Each mass is that of one parabolic band with as many holes and the same conductivity or Seebeck coefficient.", "The values without an axis are for grains of all orientations side by side.", "While one sign of carrier conducts, the coefficient depends on how the relaxation time changes with energy, and not on its length. The second set of values has scattering in proportion to the density of states, which in doped crystals missed measurements by more, nearly always falling short, and sometimes had the wrong sign.", "Doping only moves the Fermi level in the static crystal's bands, which is crude at 10²¹ per cm³. Phonon drag and polarons are left out, and whether the crystal can be so doped or so heated isn't calculated.", "The remaining notes are on the crystal's structure and ground state.", "The gap in r²SCAN+rVV10 is typically 20 to 30% too narrow, by our tests."], "caution": "Some of these results are doubtful; see the notes after them.", "structure": {"cell": {"a": 4.263, "c": 5.982}, "sites": [["Mg", "1a", 0, 0, 0], ["Cd", "1c", 0.5, 0.5, 0.5], ["Se", "2g", 0, 0.5, 0.2389]], "relaxed_in": "r²SCAN+rVV10", "starting_structure": "a calculated one, made by putting other elements into a structure from the Materials Project or the Crystallography Open Database and relaxing it with the learned potential PET-OMat"}, "values": {"net_doping_per_cm3": [1e+18, 1e+19, 1e+20, 1e+21], "seebeck_coefficient_microvolt_per_K": {"300 K": [535, 343, 176, 63], "600 K": [661, 464, 274, 121], "900 K": [733, 535, 340, 169]}, "seebeck_coefficient_with_scattering_by_density_of_states_microvolt_per_K": {"300 K": [408, 223, 99, 26], "600 K": [555, 360, 183, 57], "900 K": [632, 435, 245, 91]}, "seebeck_coefficient_by_axis_microvolt_per_K": {"a": {"300 K": [530, 338, 175, 62], "600 K": [660, 463, 273, 122], "900 K": [734, 536, 342, 173]}, "c": {"300 K": [548, 354, 179, 64], "600 K": [664, 467, 276, 119], "900 K": [729, 531, 335, 159]}}, "conductivity_over_relaxation_time_1e18_per_ohm_m_s": {"300 K": [0.026, 0.26, 2.5, 22], "600 K": [0.024, 0.24, 2.3, 21], "900 K": [0.022, 0.22, 2.2, 20]}, "conductivity_over_relaxation_time_by_axis_1e18_per_ohm_m_s": {"a": {"300 K": [0.029, 0.28, 2.6, 23], "600 K": [0.025, 0.25, 2.5, 22], "900 K": [0.023, 0.23, 2.3, 21]}, "c": {"300 K": [0.022, 0.22, 2.2, 20], "600 K": [0.021, 0.21, 2.1, 19], "900 K": [0.019, 0.19, 1.9, 17]}}, "fermi_level_below_the_valence_band_top_eV": {"300 K": [-0.08, -0.02, 0.05, 0.21], "600 K": [-0.24, -0.12, 0.01, 0.19], "900 K": [-0.43, -0.25, -0.07, 0.16]}, "conductivity_mass_in_electron_masses": {"300 K": [1.1, 1.1, 1.1, 1.3], "600 K": [1.2, 1.2, 1.2, 1.3], "900 K": [1.3, 1.3, 1.3, 1.4]}, "seebeck_mass_in_electron_masses": {"300 K": [1.4, 1.4, 1.7, 2.1], "600 K": [1.8, 1.8, 1.9, 2.3], "900 K": [2.1, 2.1, 2.2, 2.4]}, "highest_power_factor_over_relaxation_time_1e10_W_per_m_K2_s": {"300 K": 9.0, "600 K": 31, "900 K": 57}, "doping_at_that_power_factor_per_cm3": {"300 K": 4e+20, "600 K": 1e+21, "900 K": 1e+21}, "seebeck_coefficient_at_that_power_factor_microvolt_per_K": {"300 K": 102, "600 K": 121, "900 K": 169}, "gap_of_these_bands_eV": 1.98}, "ground_state": {"method": "r²SCAN+rVV10", "program": "dft", "energy_above_hull_meV_per_atom": 14, "magnetic_order": "none"}, "notes_on_the_results": {"notes": ["The bands have a gap of 1.98 eV, against a gap of 2.09 eV without spin–orbit coupling.", "Within 0.3 eV of their top, the valence bands have maxima at Γ (one valley) and at Γ (one valley, 0.06 eV lower).", "The highest power factor is sought among the dopings of 10¹⁷ to 10²¹ per cm³ that give the coefficient the carriers' own sign, and leave the Fermi level within 0.5 eV of the gap. At 600 and 900 K it is still rising at one of those limits."], "on_the_method": {"known_error": "In our only tests with gaps over 1 eV in r²SCAN, on three oxides and TiCoSb, whose gaps reach 2.2 eV, it fell short of all 14 measured coefficients, typically by a third."}}, "run_times": {"this_property": ["r²SCAN single point, 2 runs (4 atoms): 6 s (96 k-points) and 6 s (360 k-points) on 4 vCPUs.", "r²SCAN single point with band energies, 2 runs (4 atoms, 96 k-points): 7 s (bands at 78 k-points) and 9 s (bands at 3 k-points) on 4 vCPUs (Intel Xeon).", "r²SCAN+SOC single point with band energies, 3 runs (4 atoms, 96 k-points): from 11 s (bands at 3 k-points) to 19 s (bands at 48 k-points) on 4 vCPUs (AMD EPYC), summing to 45 s.", "r²SCAN+SOC single point with band energies (4 atoms, 96 k-points, bands at 87 k-points): 12 s on 16 vCPUs (AMD EPYC).", "BoltzTraP2, band interpolation and Boltzmann transport (4 atoms, 10 bands, 150 irreducible k-points): 16 s on 4 vCPUs (AMD EPYC).", "BoltzTraP2, band interpolation and search for valleys (4 atoms, 10 bands, 150 irreducible k-points): 14 s on 4 vCPUs (AMD EPYC).", "Together these used 10 vCPU-minutes."]}}